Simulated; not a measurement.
{"formula": "NiP4O11", "space_group": "P-1", "property": "electronic permittivity and Born charges", "method": {"name": "HSE06 perturbation theory, with the ions held, on the structure from r²SCAN+U (U = 2.4 eV on Ni), in its magnetic order", "program": "dft", "known_error": "In our tests of HSE06 on 15 magnetic insulators, beside four in which it gave no value or didn't finish, the electronic permittivity was typically 6% from the measured one, and no crystal's mean error was much over 10%, except in two compounds of Eu, whose values were 20 and 51% too high."}, "notes": ["The indices and the reflectance, at normal incidence, hold well below the gap and above the vibrations, and the polarisability is by Clausius and Mossotti's relation. A single permittivity is a mean over directions, and the single index and the reflectance follow from the mean electronic permittivity. The principal indices are listed lowest first, and the birefringence is their spread.", "Tensors have x along a and y in the plane of a and b, and a Born tensor is that of the atom at its site's listed position, with a row for each direction of the field. An element's sites are numbered in the structure's order.", "The structure's stability wasn't tested in HSE06.", "The remaining notes are on the crystal's structure and ground state.", "A real form can lie above another if it is made at high pressure or temperature. DFT can also misrank two forms, as r²SCAN puts rutile above anatase, and hcp Co above bcc.", "In our tests on oxides of divalent Mn or Ni, the gap in r²SCAN with a U was mostly too narrow, by up to 1.8 eV.", "r²SCAN+U can choose the wrong magnetic order, or give one to a crystal that really has none."], "caution": "The crystal's structure or ground state is in some doubt; see the notes after the results.", "values": {"electronic_permittivity": 2.56, "refractive_index": 1.6, "principal_refractive_indices": [1.592, 1.598, 1.608], "birefringence": 0.016, "reflectance_below_the_gap": 0.053, "electronic_polarisability_Å3_per_formula_unit": 16.0, "electronic_permittivity_tensor": [[2.56, 0, 0.02], [0, 2.55, 0.02], [0.02, 0.02, 2.56]], "born_charges_e": [{"site": "Ni1", "mean": 2.4, "tensor": [[2.39, -0.06, 0.17], [0.03, 2.38, 0.19], [-0.21, -0.18, 2.45]]}, {"site": "Ni2", "mean": 2.4, "tensor": [[2.37, 0.08, 0.24], [-0.07, 2.35, 0.09], [-0.15, -0.14, 2.46]]}, {"site": "P1", "mean": 3.74, "tensor": [[3.72, 0.14, -0.3], [-0.01, 3.68, -0.3], [-0.03, 0.68, 3.81]]}, {"site": "P2", "mean": 3.81, "tensor": [[3.82, -0.26, 0.2], [0.06, 3.93, 0.5], [0.08, -0.45, 3.69]]}, {"site": "P3", "mean": 3.67, "tensor": [[3.62, -0.09, -0.24], [0.19, 3.76, -0.42], [0.69, 0.01, 3.63]]}, {"site": "P4", "mean": 3.73, "tensor": [[4.0, -0.2, 0.36], [0.24, 3.64, -0.39], [-0.26, 0.72, 3.56]]}, {"site": "P5", "mean": 3.86, "tensor": [[3.91, 0.48, 0.05], [-0.59, 3.83, 0.19], [-0.08, 0.05, 3.84]]}, {"site": "P6", "mean": 3.64, "tensor": [[3.61, -0.6, 0], [0.55, 3.48, -0.06], [0.08, -0.26, 3.82]]}, {"site": "P7", "mean": 3.84, "tensor": [[3.78, -0.13, -0.51], [0.01, 4.05, -0.3], [0.7, 0.24, 3.7]]}, {"site": "P8", "mean": 3.63, "tensor": [[3.63, 0.57, -0.25], [-0.5, 3.62, 0.34], [0.1, 0.11, 3.63]]}, {"site": "O1", "mean": -1.39, "tensor": [[-2.13, -0.06, 0.37], [-0.09, -0.97, -0.04], [0.32, 0.05, -1.06]]}, {"site": "O2", "mean": -1.45, "tensor": [[-1.65, -0.35, -0.6], [-0.3, -1.16, -0.18], [-0.57, -0.26, -1.55]]}, {"site": "O3", "mean": -1.71, "tensor": [[-0.98, 0.38, 0.18], [0.39, -2.55, -0.89], [0.2, -0.85, -1.61]]}, {"site": "O4", "mean": -1.45, "tensor": [[-1.51, 0.23, 0.6], [0.05, -1.07, -0.22], [0.31, -0.37, -1.77]]}, {"site": "O5", "mean": -1.7, "tensor": [[-2.66, 0.25, -0.8], [0.23, -0.91, 0.1], [-0.84, 0, -1.52]]}, {"site": "O6", "mean": -1.79, "tensor": [[-0.95, -0.17, 0.09], [-0.42, -2.79, 1.05], [0.14, 1.14, -1.63]]}, {"site": "O7", "mean": -1.81, "tensor": [[-2.4, -0.62, 1.29], [-0.27, -1.07, 0.31], [1.16, 0.4, -1.96]]}, {"site": "O8", "mean": -1.46, "tensor": [[-1.14, -0.29, -0.21], [-0.33, -1.7, -0.56], [-0.25, -0.54, -1.53]]}, {"site": "O9", "mean": -1.39, "tensor": [[-1.03, 0.06, -0.09], [0.23, -2.08, 0.29], [-0.08, 0.31, -1.07]]}, {"site": "O10", "mean": -1.46, "tensor": [[-1.08, 0.05, -0.29], [0.23, -1.5, 0.61], [-0.37, 0.29, -1.8]]}, {"site": "O11", "mean": -1.35, "tensor": [[-0.98, -0.04, -0.02], [-0.16, -1.85, 0.52], [0.1, 0.27, -1.21]]}, {"site": "O12", "mean": -1.8, "tensor": [[-2.68, 0.27, -0.93], [0.15, -1.0, 0.1], [-1.36, 0.16, -1.72]]}, {"site": "O13", "mean": -1.81, "tensor": [[-1.0, 0.14, 0.1], [0.25, -2.64, -0.94], [0.25, -1.38, -1.78]]}, {"site": "O14", "mean": -1.42, "tensor": [[-1.14, -0.17, -0.25], [-0.31, -1.46, -0.63], [-0.2, -0.55, -1.67]]}, {"site": "O15", "mean": -1.44, "tensor": [[-1.22, 0.1, -0.23], [0.46, -1.61, 0.56], [-0.37, 0.54, -1.5]]}, {"site": "O16", "mean": -1.71, "tensor": [[-2.42, -0.43, 0.96], [-0.24, -1.14, 0.26], [0.95, 0.3, -1.56]]}, {"site": "O17", "mean": -1.46, "tensor": [[-1.59, 0.36, 0.57], [0.06, -1.12, -0.3], [0.45, -0.32, -1.68]]}, {"site": "O18", "mean": -1.46, "tensor": [[-1.67, -0.26, -0.6], [-0.2, -1.08, -0.23], [-0.63, -0.14, -1.64]]}, {"site": "O19", "mean": -1.74, "tensor": [[-2.5, 0.54, -0.99], [0.5, -1.18, 0.24], [-0.98, 0.28, -1.53]]}, {"site": "O20", "mean": -1.77, "tensor": [[-1.09, 0.32, 0.3], [0.36, -2.71, -1.03], [0.17, -1.08, -1.51]]}, {"site": "O21", "mean": -1.76, "tensor": [[-1.13, -0.28, 0.35], [-0.56, -2.1, 1.24], [0.38, 1.06, -2.04]]}, {"site": "O22", "mean": -1.4, "tensor": [[-1.9, 0.05, 0.49], [0.04, -1.03, -0.08], [0.29, -0.1, -1.25]]}]}, "structure": {"cell": {"a": 9.082, "b": 9.118, "c": 10.604, "alpha": 108.9, "beta": 108.04, "gamma": 91.09}, "sites": [["Ni", "2i", 0.2296, 0.2716, 0.0037], ["Ni", "2i", 0.256, 0.7823, 0.5182], ["P", "2i", 0.0902, 0.9011, 0.257], ["P", "2i", 0.0919, 0.2272, 0.4136], ["P", "2i", 0.0915, 0.4502, 0.2548], ["P", "2i", 0.2399, 0.5725, 0.8892], ["P", "2i", 0.2618, 0.917, 0.0553], ["P", "2i", 0.4139, 0.1088, 0.786], ["P", "2i", 0.435, 0.2498, 0.573], ["P", "2i", 0.442, 0.5915, 0.7268], ["O", "2i", 0.031, 0.7597, 0.5238], ["O", "2i", 0.0607, 0.2008, 0.8103], ["O", "2i", 0.0685, 0.0839, 0.2754], ["O", "2i", 0.0817, 0.3352, 0.1159], ["O", "2i", 0.0878, 0.5203, 0.7557], ["O", "2i", 0.1316, 0.3692, 0.3745], ["O", "2i", 0.1779, 0.8617, 0.1416], ["O", "2i", 0.1953, 0.6, 0.3236], ["O", "2i", 0.1955, 0.0353, 0.9974], ["O", "2i", 0.2023, 0.9099, 0.3945], ["O", "2i", 0.2451, 0.5102, 0.0012], ["O", "2i", 0.2509, 0.2237, 0.5286], ["O", "2i", 0.2617, 0.7584, 0.9354], ["O", "2i", 0.2898, 0.9808, 0.6873], ["O", "2i", 0.313, 0.6476, 0.6381], ["O", "2i", 0.3723, 0.5245, 0.8248], ["O", "2i", 0.3907, 0.2337, 0.9053], ["O", "2i", 0.4059, 0.312, 0.1877], ["O", "2i", 0.436, 0.9707, 0.1513], ["O", "2i", 0.479, 0.4301, 0.6293], ["O", "2i", 0.4886, 0.1955, 0.7029], ["O", "2i", 0.4976, 0.8236, 0.5375]], "relaxed_in": "r²SCAN+U (U = 2.4 eV on Ni)", "starting_structure": "a measured one from the Crystallography Open Database"}, "ground_state": {"method": "r²SCAN+U", "program": "dft", "energy_above_hull_meV_per_atom": 6, "magnetic_order": "ferromagnetic", "kind_of_order_is_decided_in_this_method": false}, "notes_on_the_results": {"notes": ["The remaining notes are on the crystal's structure and ground state.", "The crystal lies 6 meV per atom above another structure of this formula, a measured one (COD 2003539) in space group P2_1/c.", "The magnetic order is undecided, since the lowest states are too close to rank with confidence."]}, "run_times": {"this_property": ["HSE06 single point (64 atoms, 8 k-points, spin-polarised): 4.0 min on 16 vCPUs (Intel Xeon).", "HSE06 DFPT permittivity and Born charges with their ground state (64 atoms, 8 k-points, further k-points of its own for the field's response, spin-polarised): 39 min on 32 vCPUs (Intel Xeon).", "Together these used 22 vCPU-hours."]}}